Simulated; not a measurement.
{"material": "PtSi on AlGaSb₂(110)", "family": "semiconductors under one contact", "design": {"semiconductor": "AlGaSb2", "face": "(110)", "contact": "PtSi"}, "name": "PtSi on AlGaSb₂(110)", "semiconductor": "AlGaSb2", "semiconductor_face": "(110)", "contact": "PtSi", "contact_structure": "MnP type", "contact_space_group": "Pnma", "spin": "none, so any magnetic order is left out", "terminating_element": null, "segregated_element": null, "method": "Periodic cells of alternating semiconductor and contact, each with two interfaces and its own orientation of the contact, which takes the strain. The learned potential PET-MAD chose each cell's endings and arrangement. Our DFT code then relaxed all but the semiconductor's middle in r²SCAN (PAW, 480 eV). A barrier joins r²SCAN's Fermi level to the bulk's HSE06 band edges through the electrostatic potential in that middle, with spin–orbit coupling in the valence edge. It and the interface energy are means of the cell's two interfaces. The interface energy is against the bulk semiconductor and the strained contact, whose strain energy is the learned potential's, at the chemical potentials given, which are in the middle of any range that is left free, and against the pure element for any added atoms. That with no reservoir has each cell at the potentials that favour it least, of those that the two crystals allow with the difference between the two mixed elements held as given. A relaxation has settled once its forces are under 0.12 eV/Å and the next step promises under 0.03 eV, or once they are under 0.35 eV/Å and two steps have gained under 0.03 eV.", "check_against_measurements": {"summary": "The calculated electron barriers were compared with 84 published values, for cleanly laid metals and a few silicides on 16 semiconductors, and their difference between two semiconductors under one contact was 0.42 eV off (root mean square), or 0.38 eV without two partly finished cases. Diamond, SiC, GaN and ZnO were then set aside, as their barriers had been 0.6 to 1.2 eV off in separate checks of changing the contact, and on the other eleven it was 0.30 eV off, against 0.58 eV for predicting none, with barriers that were 0.16 eV too low on average, and nearly 0.4 eV on ZnS, ZnTe and CdTe. The difference between two contacts on one III–V crystal was worse than predicting none, and so was that between two nitrides or other such compounds on Si or Ge. On Ge, counting a later comparison, six of the seven contacts that were calculated under 0.35 eV measure 0.49 to 0.60. The ordered alloys, InAs, GaSb, AlSb, AlP, BP, BAs, BeTe, CdSe, the polar faces of CdS, compound contacts on any of these but Si and Ge, hole barriers, interface energies and the effect of changing the face are unchecked.", "properties": {"electron barrier": {"bar": "missed, with an error in a change of 0.42 eV, against a bar of 0.40 and 1.50 for predicting no change, once two partly finished cases are counted", "least_change_taken_as_resolved": "0.45 eV"}}, "failed": {"a barrier's change between two contacts on one III–V crystal": "an error in a change of 0.22 eV, against a bar of 0.40 and 0.17 for predicting no change", "a barrier's change between two nitrides or other such compounds on Si or Ge": "an error in a change of 0.36 eV, against a bar of 0.40 and 0.26 for predicting no change"}}, "notes": ["every interface is clean and at 0 K; the search lets the outer 3 to 4 Å of each crystal mix, which for a reactive metal can take up most or all of the contact, as that may be only 11 Å thick", "the search is short and can miss the lowest arrangement, and the barriers have no image lowering or band bending", "the k-mesh is shifted to leave out the zone's centre, so states at a band's very edge aren't sampled; a negative barrier means that the Fermi level lies in the band, and its size is rough", "VASP supplied the band edges' small steps from the k-mesh to the true extrema, and the spin–orbit shift", "the two mixed elements' chemical potentials differ as the energies of formation of AlSb and GaSb do, or as nearly as the contact allows", "AlGaSb₂ is an ordered crystal, which stands for the alloy with equal parts", "a parent compound's calculated gap is 0.2 to 0.4 eV too narrow, so this crystal's is probably narrower than the real alloy's"], "caution": "Some of these results are doubtful; see the notes after them.", "electron_barrier_eV": 0.43, "hole_barrier_eV": 0.42, "hse06_band_gap_eV": 0.85, "interface_energy_J_per_m2": 0.2, "interface_energy_with_no_reservoir_J_per_m2": 0.77, "values_are": "means over the cells", "cells_without_a_result": 0, "barrier_standard_error_eV": 0.11, "barrier_standard_error_is": "from these cells' scatter", "chemical_potentials_against_the_elements_eV": {"Al": -0.3, "Ga": -0.23, "Sb": -0.23, "Pt": -0.69, "Si": -0.69}, "cells": [{"contact_face": "(100)", "contact_strains_percent": [3.5, -3.5], "area_angstrom2": 107.2, "formula": "Al30Ga25Pt60Sb53Si50", "electron_barrier_eV": 0.21, "hole_barrier_eV": 0.64, "interface_energy_J_per_m2": 0.27, "rough_electron_barriers_at_the_semiconductors_upper_and_lower_faces_from_the_field_in_its_middle_eV": [0.33, 0.09], "k_mesh": [4, 2, 1], "largest_force_eV_per_angstrom": 0.117, "relaxation_settled": true, "thickest_mixed_layer_angstrom": 0.0, "contact_atoms": 110, "contact_atoms_over_3.6_angstrom_from_the_semiconductors": 78, "structure_from_the_learned_potential": {"lattice_angstrom": [[0.0, 6.152, 0.0], [-17.433, 0.0, 0.0], [7.777, -0.607, 43.845]], "species": ["Pt", "Pt", "Pt", "Pt", "Pt", "Pt", "Pt", "Pt", "Pt", "Pt", "Si", "Si", "Si", "Si", "Si", "Si", "Si", "Si", "Si", "Si", "Pt", "Pt", "Pt", "Pt", "Pt", "Pt", "Pt", "Pt", "Pt", "Pt", "Al", "Sb", "Sb", "Sb", "Sb", "Al", "Al", "Al", "Al", "Sb", "Ga", "Sb", "Sb", "Ga", "Ga", "Ga", "Sb", "Sb", "Sb", "Al", "Sb", "Al", "Sb", "Sb", "Al", "Al", "Ga", "Sb", "Sb", "Ga", "Ga", "Sb", "Ga", "Sb", "Sb", "Al", "Sb", "Al", "Sb", "Al", "Sb", "Al", "Ga", "Sb", "Ga", "Sb", "Ga", "Sb", "Ga", "Sb", "Sb", "Al", "Sb", "Al", "Sb", "Al", "Sb", "Al", "Ga", "Sb", "Ga", "Sb", "Ga", "Sb", "Ga", "Sb", "Sb", "Al", "Sb", "Al", "Sb", "Al", "Sb", "Al", "Ga", "Sb", "Ga", "Sb", "Ga", "Sb", "Ga", "Sb", "Sb", "Sb", "Sb", "Al", "Al", "Al", "Al", "Sb", "Ga", "Ga", "Ga", "Sb", "Sb", "Sb", "Sb", "Ga", "Sb", "Sb", "Sb", "Sb", "Ga", "Al", "Al", "Al", "Al", "Al", "Pt", "Pt", "Pt", "Pt", "Pt", "Pt", "Pt", "Pt", "Pt", "Pt", "Si", "Si", "Si", "Si", "Si", "Si", "Si", "Si", "Si", "Si", "Pt", "Pt", "Pt", "Pt", "Pt", "Pt", "Pt", "Pt", "Pt", "Pt", "Si", "Si", "Si", "Si", "Si", "Si", "Si", "Si", "Si", "Si", "Pt", "Pt", "Pt", "Pt", "Pt", "Pt", "Pt", "Pt", "Pt", "Pt", "Si", "Si", "Si", "Si", "Si", "Si", "Si", "Si", "Si", "Si", "Pt", "Pt", "Pt", "Pt", "Pt", "Pt", "Pt", "Pt", "Pt", "Pt", "Si", "Si", "Si", "Si", "Si", "Si", "Si", "Si", "Si", "Si"], "cartesian_positions_angstrom": [[-1.614, 3.582, -18.94], [-15.569, 3.586, -18.952], [-13.798, 6.006, -18.88], [-3.41, 6.016, -18.858], [-12.097, 3.572, -18.829], [-5.12, 3.575, -18.8], [-17.29, 6.015, -18.889], [-8.616, 3.557, -18.741], [-10.337, 6.002, -18.77], [-6.892, 6.0, -18.758], [-1.615, 1.236, -17.908], [-15.558, 1.244, -17.893], [-5.109, 1.246, -17.765], [-12.105, 1.255, -17.779], [-8.607, 1.234, -17.661], [-3.318, 4.382, -17.067], [-13.893, 4.386, -17.066], [-10.387, 4.334, -16.985], [-6.823, 4.329, -16.972], [-17.318, 4.421, -17.059], [-15.616, 2.944, -16.201], [-1.608, 2.964, -16.185], [-13.911, 0.53, -16.108], [-3.221, 0.519, -16.081], [-10.42, 0.516, -16.014], [-17.391, 0.518, -16.074], [-6.767, 0.492, -16.002], [-12.197, 2.937, -16.015], [-5.03, 2.922, -16.006], [-8.609, 2.939, -15.922], [-1.579, 5.166, -14.864], [-8.614, 5.328, -14.529], [-15.671, 5.234, -14.552], [-12.235, 5.27, -14.503], [-4.875, 5.266, -14.501], [-3.188, 2.368, -14.349], [-10.455, 2.372, -14.318], [-6.774, 2.345, -14.318], [-14.032, 2.357, -14.346], [-17.374, 2.376, -14.096], [-0.684, 5.565, -12.466], [-15.041, 1.436, -12.078], [-2.39, 1.542, -11.949], [-12.845, 6.137, -11.897], [-8.675, 6.157, -11.879], [-4.518, 6.124, -11.879], [-10.76, 1.605, -11.829], [-6.586, 1.603, -11.816], [0.009, 4.606, -9.994], [-15.22, 3.059, -9.955], [-13.043, 4.588, -9.772], [-2.164, 3.085, -9.788], [-4.362, 4.584, -9.748], [-8.698, 4.63, -9.737], [-10.857, 3.123, -9.67], [-6.546, 3.12, -9.658], [-17.413, 6.126, -7.697], [-15.275, 1.585, -7.699], [-2.154, 1.529, -7.638], [-13.117, 6.174, -7.612], [-4.333, 6.167, -7.598], [-10.905, 1.513, -7.588], [-8.718, 0.026, -7.576], [-6.527, 1.511, -7.58], [-13.075, 4.62, -5.448], [-15.254, 3.076, -5.448], [-8.716, 4.62, -5.448], [-10.896, 3.076, -5.448], [-4.358, 4.62, -5.448], [-6.537, 3.076, -5.448], [0.0, 4.62, -5.448], [-2.179, 3.076, -5.448], [-13.075, 0.0, -3.269], [-15.254, 1.532, -3.269], [-8.716, 0.0, -3.269], [-10.896, 1.532, -3.269], [-4.358, 0.0, -3.269], [-6.537, 1.532, -3.269], [0.0, 0.0, -3.269], [-2.179, 1.532, -3.269], [-13.075, 4.62, -1.09], [-15.254, 3.076, -1.09], [-8.716, 4.62, -1.09], [-10.896, 3.076, -1.09], [-4.358, 4.62, -1.09], [-6.537, 3.076, -1.09], [0.0, 4.62, -1.09], [-2.179, 3.076, -1.09], [-13.075, 0.0, 1.09], [-15.254, 1.532, 1.09], [-8.716, 0.0, 1.09], [-10.896, 1.532, 1.09], [-4.358, 0.0, 1.09], [-6.537, 1.532, 1.09], [0.0, 0.0, 1.09], [-2.179, 1.532, 1.09], [-13.075, 4.62, 3.269], [-15.254, 3.076, 3.269], [-8.716, 4.62, 3.269], [-10.896, 3.076, 3.269], [-4.358, 4.62, 3.269], [-6.537, 3.076, 3.269], [0.0, 4.62, 3.269], [-2.179, 3.076, 3.269], [-13.075, 0.0, 5.448], [-15.254, 1.532, 5.448], [-8.716, 0.0, 5.448], [-10.896, 1.532, 5.448], [-4.358, 0.0, 5.448], [-6.537, 1.532, 5.448], [0.0, 0.0, 5.448], [-2.179, 1.532, 5.448], [-4.338, 4.526, 7.493], [-8.7, 4.523, 7.514], [-0.007, 4.54, 7.523], [-6.513, 3.057, 7.603], [-2.161, 3.042, 7.611], [-10.943, 3.098, 7.68], [-15.247, 3.06, 7.702], [-13.098, 4.722, 7.814], [-4.329, 0.055, 9.452], [-8.552, 0.044, 9.49], [-0.217, 5.925, 9.703], [-2.207, 1.529, 9.797], [-6.428, 1.576, 9.812], [-15.606, 1.494, 9.909], [-10.636, 1.588, 9.925], [-13.113, 0.277, 10.069], [-11.431, 4.579, 11.757], [-14.792, 4.586, 11.77], [-7.944, 4.723, 11.744], [-4.226, 4.769, 11.752], [-0.649, 4.739, 11.829], [-2.447, 1.679, 12.49], [-13.086, 1.426, 12.587], [-6.14, 1.667, 12.512], [-16.36, 1.665, 12.565], [-9.793, 1.639, 12.571], [-4.308, 2.94, 13.584], [-6.091, 5.488, 13.585], [-0.723, 3.033, 13.648], [-2.464, 5.481, 13.628], [-7.955, 2.937, 13.643], [-9.681, 5.464, 13.701], [-16.436, 5.473, 13.766], [-11.492, 2.948, 13.833], [-14.655, 2.962, 13.845], [-13.077, 5.401, 13.867], [-0.759, 0.748, 14.566], [-4.275, 0.689, 14.516], [-7.869, 0.686, 14.573], [-14.766, 0.713, 14.758], [-11.37, 0.693, 14.749], [-2.527, 3.746, 15.397], [-6.07, 3.733, 15.373], [-16.519, 3.744, 15.517], [-9.604, 3.724, 15.48], [-13.067, 3.736, 15.691], [-4.308, 2.338, 16.37], [-7.798, 2.334, 16.418], [-0.848, 2.316, 16.456], [-6.062, 6.05, 16.394], [-2.587, 6.053, 16.447], [-9.554, 6.048, 16.488], [-11.29, 2.325, 16.579], [-16.543, 6.055, 16.572], [-14.836, 2.329, 16.604], [-13.063, 6.062, 16.638], [-4.319, 4.648, 17.417], [-7.778, 4.652, 17.45], [-11.283, 4.663, 17.58], [-14.83, 4.658, 17.615], [-0.871, 4.644, 17.5], [-6.036, 1.569, 18.206], [-9.522, 1.573, 18.292], [-13.057, 1.58, 18.402], [-16.565, 1.566, 18.369], [-2.583, 1.562, 18.256], [-4.315, 2.99, 19.224], [-7.764, 2.99, 19.241], [-11.276, 2.979, 19.344], [-14.815, 2.977, 19.389], [-0.875, 2.985, 19.304], [-6.026, 5.403, 19.284], [-9.523, 5.403, 19.32], [-13.058, 5.396, 19.417], [-16.558, 5.394, 19.422], [-2.573, 5.399, 19.345], [-4.303, 0.675, 20.312], [-7.757, 0.658, 20.294], [-11.276, 0.64, 20.361], [-14.818, 0.648, 20.423], [-0.87, 0.67, 20.389], [-6.026, 3.734, 21.087], [-9.521, 3.723, 21.102], [-13.054, 3.715, 21.175], [-16.563, 3.732, 21.206], [-2.576, 3.743, 21.152], [-4.314, 2.319, 22.126], [-7.778, 2.31, 22.079], [-11.281, 2.312, 22.128], [-14.807, 2.321, 22.21], [-0.862, 2.325, 22.204], [-6.03, 6.054, 22.152], [-9.534, 6.047, 22.14], [-13.056, 6.048, 22.206], [-16.554, 6.059, 22.272], [-2.57, 6.06, 22.242], [-4.304, 4.627, 23.189], [-7.776, 4.644, 23.119], [-11.279, 4.652, 23.152], [-14.808, 4.642, 23.235], [-0.854, 4.627, 23.271], [-6.037, 1.572, 23.942], [-9.523, 1.57, 23.908], [-13.041, 1.581, 23.966], [-16.54, 1.567, 24.06], [-2.569, 1.563, 24.041]]}, "structure_relaxed_in_r2scan": {"lattice_angstrom": [[0.0, 6.152, 0.0], [-17.433, 0.0, 0.0], [7.738, -0.59, 43.753]], "species": ["Pt", "Pt", "Pt", "Pt", "Pt", "Pt", "Pt", "Pt", "Pt", "Pt", "Si", "Si", "Si", "Si", "Si", "Si", "Si", "Si", "Si", "Si", "Pt", "Pt", "Pt", "Pt", "Pt", "Pt", "Pt", "Pt", "Pt", "Pt", "Al", "Sb", "Sb", "Sb", "Sb", "Al", "Al", "Al", "Al", "Sb", "Ga", "Sb", "Sb", "Ga", "Ga", "Ga", "Sb", "Sb", "Sb", "Al", "Sb", "Al", "Sb", "Sb", "Al", "Al", "Ga", "Sb", "Sb", "Ga", "Ga", "Sb", "Ga", "Sb", "Sb", "Al", "Sb", "Al", "Sb", "Al", "Sb", "Al", "Ga", "Sb", "Ga", "Sb", "Ga", "Sb", "Ga", "Sb", "Sb", "Al", "Sb", "Al", "Sb", "Al", "Sb", "Al", "Ga", "Sb", "Ga", "Sb", "Ga", "Sb", "Ga", "Sb", "Sb", "Al", "Sb", "Al", "Sb", "Al", "Sb", "Al", "Ga", "Sb", "Ga", "Sb", "Ga", "Sb", "Ga", "Sb", "Sb", "Sb", "Sb", "Al", "Al", "Al", "Al", "Sb", "Ga", "Ga", "Ga", "Sb", "Sb", "Sb", "Sb", "Ga", "Sb", "Sb", "Sb", "Sb", "Ga", "Al", "Al", "Al", "Al", "Al", "Pt", "Pt", "Pt", "Pt", "Pt", "Pt", "Pt", "Pt", "Pt", "Pt", "Si", "Si", "Si", "Si", "Si", "Si", "Si", "Si", "Si", "Si", "Pt", "Pt", "Pt", "Pt", "Pt", "Pt", "Pt", "Pt", "Pt", "Pt", "Si", "Si", "Si", "Si", "Si", "Si", "Si", "Si", "Si", "Si", "Pt", "Pt", "Pt", "Pt", "Pt", "Pt", "Pt", "Pt", "Pt", "Pt", "Si", "Si", "Si", "Si", "Si", "Si", "Si", "Si", "Si", "Si", "Pt", "Pt", "Pt", "Pt", "Pt", "Pt", "Pt", "Pt", "Pt", "Pt", "Si", "Si", "Si", "Si", "Si", "Si", "Si", "Si", "Si", "Si"], "cartesian_positions_angstrom": [[-1.586, 3.609, -18.898], [-15.53, 3.6, -18.932], [-13.773, 6.018, -18.873], [-3.388, 6.047, -18.819], [-12.065, 3.6, -18.862], [-5.142, 3.612, -18.777], [-17.243, 6.013, -18.847], [-8.612, 3.585, -18.747], [-10.294, 6.017, -18.825], [-6.902, 6.024, -18.772], [-1.58, 1.239, -17.864], [-15.499, 1.214, -17.818], [-5.113, 1.27, -17.744], [-12.063, 1.267, -17.822], [-8.62, 1.264, -17.654], [-3.319, 4.411, -17.05], [-13.845, 4.419, -17.049], [-10.397, 4.379, -17.012], [-6.826, 4.354, -16.97], [-17.293, 4.407, -17.031], [-15.566, 2.957, -16.196], [-1.614, 2.99, -16.154], [-13.745, 0.526, -16.071], [-3.225, 0.538, -16.054], [-10.426, 0.576, -16.057], [-17.343, 0.522, -16.069], [-6.791, 0.504, -16.033], [-12.194, 2.948, -16.057], [-5.007, 2.972, -15.977], [-8.597, 2.991, -15.922], [-1.57, 5.202, -14.874], [-8.704, 5.361, -14.539], [-15.507, 5.277, -14.573], [-12.081, 5.121, -14.34], [-4.926, 5.329, -14.526], [-3.183, 2.386, -14.331], [-10.46, 2.48, -14.333], [-6.781, 2.325, -14.351], [-13.984, 2.426, -14.308], [-17.314, 2.382, -14.137], [-0.76, 5.559, -12.441], [-15.098, 1.407, -12.07], [-2.394, 1.554, -11.932], [-12.93, 6.05, -11.892], [-8.731, 6.125, -11.873], [-4.516, 6.12, -11.879], [-10.827, 1.552, -11.867], [-6.626, 1.563, -11.834], [-0.018, 4.624, -9.978], [-15.247, 3.047, -9.95], [-13.064, 4.567, -9.737], [-2.184, 3.087, -9.768], [-4.381, 4.589, -9.745], [-8.725, 4.606, -9.732], [-10.884, 3.08, -9.708], [-6.559, 3.101, -9.688], [-17.424, 6.114, -7.698], [-15.288, 1.567, -7.688], [-2.168, 1.513, -7.625], [-13.123, 6.167, -7.612], [-4.354, 6.163, -7.604], [-10.914, 1.502, -7.588], [-8.731, 0.013, -7.587], [-6.544, 1.506, -7.584], [-13.075, 4.62, -5.448], [-15.254, 3.076, -5.448], [-8.716, 4.62, -5.448], [-10.896, 3.076, -5.448], [-4.358, 4.62, -5.448], [-6.537, 3.076, -5.448], [0.0, 4.62, -5.448], [-2.179, 3.076, -5.448], [-13.075, 0.0, -3.269], [-15.254, 1.532, -3.269], [-8.716, 0.0, -3.269], [-10.896, 1.532, -3.269], [-4.358, 0.0, -3.269], [-6.537, 1.532, -3.269], [0.0, 0.0, -3.269], [-2.179, 1.532, -3.269], [-13.075, 4.62, -1.09], [-15.254, 3.076, -1.09], [-8.716, 4.62, -1.09], [-10.896, 3.076, -1.09], [-4.358, 4.62, -1.09], [-6.537, 3.076, -1.09], [0.0, 4.62, -1.09], [-2.179, 3.076, -1.09], [-13.075, 0.0, 1.09], [-15.254, 1.532, 1.09], [-8.716, 0.0, 1.09], [-10.896, 1.532, 1.09], [-4.358, 0.0, 1.09], [-6.537, 1.532, 1.09], [0.0, 0.0, 1.09], [-2.179, 1.532, 1.09], [-13.075, 4.62, 3.269], [-15.254, 3.076, 3.269], [-8.716, 4.62, 3.269], [-10.896, 3.076, 3.269], [-4.358, 4.62, 3.269], [-6.537, 3.076, 3.269], [0.0, 4.62, 3.269], [-2.179, 3.076, 3.269], [-13.075, 0.0, 5.448], [-15.254, 1.532, 5.448], [-8.716, 0.0, 5.448], [-10.896, 1.532, 5.448], [-4.358, 0.0, 5.448], [-6.537, 1.532, 5.448], [0.0, 0.0, 5.448], [-2.179, 1.532, 5.448], [-4.333, 4.503, 7.489], [-8.69, 4.479, 7.475], [-0.019, 4.495, 7.482], [-6.504, 3.023, 7.624], [-2.164, 2.996, 7.637], [-10.968, 3.111, 7.688], [-15.224, 3.07, 7.709], [-13.097, 4.786, 7.87], [-4.325, 0.018, 9.446], [-8.503, -0.023, 9.439], [-0.242, 5.812, 9.69], [-2.194, 1.456, 9.815], [-6.412, 1.52, 9.828], [-15.703, 1.44, 9.861], [-10.533, 1.54, 9.88], [-13.109, 0.623, 10.242], [-11.461, 4.576, 11.77], [-14.781, 4.586, 11.814], [-7.99, 4.747, 11.784], [-4.193, 4.788, 11.795], [-0.645, 4.739, 11.871], [-2.429, 1.704, 12.526], [-13.107, 1.603, 12.664], [-6.132, 1.702, 12.558], [-16.416, 1.661, 12.539], [-9.77, 1.675, 12.562], [-4.284, 2.964, 13.618], [-6.083, 5.533, 13.602], [-0.706, 3.047, 13.679], [-2.442, 5.523, 13.668], [-7.954, 2.966, 13.665], [-9.703, 5.534, 13.722], [-16.475, 5.525, 13.787], [-11.402, 3.022, 13.868], [-14.81, 3.022, 13.89], [-13.078, 5.462, 13.882], [-0.766, 0.794, 14.594], [-4.274, 0.702, 14.523], [-7.872, 0.708, 14.566], [-14.787, 0.75, 14.738], [-11.378, 0.757, 14.742], [-2.55, 3.772, 15.427], [-6.077, 3.769, 15.388], [-16.546, 3.794, 15.573], [-9.583, 3.772, 15.524], [-13.079, 3.778, 15.651], [-4.344, 2.346, 16.383], [-7.799, 2.347, 16.424], [-0.86, 2.352, 16.471], [-6.074, 6.081, 16.418], [-2.605, 6.089, 16.472], [-9.571, 6.096, 16.506], [-11.307, 2.366, 16.586], [-16.505, 6.101, 16.586], [-14.811, 2.365, 16.61], [-13.053, 6.11, 16.645], [-4.334, 4.688, 17.43], [-7.79, 4.699, 17.46], [-11.287, 4.723, 17.583], [-14.809, 4.717, 17.618], [-0.87, 4.714, 17.522], [-6.049, 1.628, 18.196], [-9.518, 1.635, 18.277], [-13.06, 1.648, 18.385], [-16.584, 1.634, 18.34], [-2.591, 1.635, 18.226], [-4.32, 3.042, 19.23], [-7.772, 3.048, 19.259], [-11.27, 3.039, 19.327], [-14.83, 3.037, 19.358], [-0.883, 3.054, 19.317], [-6.058, 5.458, 19.277], [-9.52, 5.447, 19.309], [-13.05, 5.44, 19.401], [-16.576, 5.454, 19.395], [-2.586, 5.461, 19.322], [-4.328, 0.71, 20.273], [-7.783, 0.706, 20.288], [-11.277, 0.679, 20.34], [-14.815, 0.686, 20.38], [-0.872, 0.727, 20.345], [-6.052, 3.772, 21.06], [-9.547, 3.769, 21.086], [-13.055, 3.76, 21.134], [-16.55, 3.768, 21.151], [-2.586, 3.778, 21.1], [-4.323, 2.356, 22.054], [-7.808, 2.359, 22.064], [-11.302, 2.352, 22.095], [-14.782, 2.361, 22.147], [-0.847, 2.372, 22.158], [-6.065, 6.106, 22.087], [-9.564, 6.104, 22.115], [-13.052, 6.105, 22.174], [-16.536, 6.112, 22.192], [-2.584, 6.107, 22.122], [-4.315, 4.683, 23.108], [-7.796, 4.705, 23.086], [-11.296, 4.706, 23.128], [-14.813, 4.697, 23.188], [-0.855, 4.689, 23.179], [-6.048, 1.617, 23.859], [-9.542, 1.609, 23.88], [-13.072, 1.651, 23.921], [-16.563, 1.62, 23.965], [-2.586, 1.612, 23.918]]}}, {"contact_face": "(110)", "contact_strains_percent": [3.5, -2.1], "area_angstrom2": 80.4, "formula": "Al21Ga18Pt38Sb39Si31", "electron_barrier_eV": 0.49, "hole_barrier_eV": 0.36, "interface_energy_J_per_m2": 0.18, "k_mesh": [4, 2, 1], "largest_force_eV_per_angstrom": 0.113, "relaxation_settled": true, "thickest_mixed_layer_angstrom": 1.0, "contact_atoms": 69, "contact_atoms_over_3.6_angstrom_from_the_semiconductors": 39, "structure_from_the_learned_potential": {"lattice_angstrom": [[0.0, 6.152, 0.0], [-13.075, 0.0, 0.0], [-3.342, 2.93, 41.094]], "species": ["Pt", "Pt", "Pt", "Pt", "Si", "Si", "Si", "Si", "Pt", "Pt", "Pt", "Pt", "Si", "Si", "Si", "Al", "Pt", "Pt", "Pt", "Pt", "Al", "Al", "Sb", "Sb", "Sb", "Sb", "Ga", "Ga", "Sb", "Sb", "Ga", "Al", "Al", "Sb", "Sb", "Sb", "Al", "Sb", "Sb", "Ga", "Ga", "Sb", "Ga", "Sb", "Al", "Sb", "Al", "Sb", "Al", "Ga", "Sb", "Ga", "Sb", "Ga", "Sb", "Sb", "Al", "Sb", "Al", "Sb", "Al", "Ga", "Sb", "Ga", "Sb", "Ga", "Sb", "Sb", "Al", "Sb", "Al", "Sb", "Al", "Ga", "Sb", "Ga", "Sb", "Ga", "Sb", "Sb", "Al", "Sb", "Sb", "Al", "Al", "Ga", "Sb", "Ga", "Ga", "Sb", "Sb", "Sb", "Sb", "Al", "Sb", "Pt", "Al", "Pt", "Al", "Pt", "Pt", "Pt", "Pt", "Si", "Si", "Si", "Si", "Pt", "Pt", "Pt", "Pt", "Si", "Si", "Si", "Si", "Pt", "Pt", "Pt", "Pt", "Si", "Si", "Si", "Si", "Pt", "Pt", "Pt", "Pt", "Si", "Si", "Si", "Si", "Pt", "Pt", "Pt", "Pt", "Si", "Si", "Si", "Si", "Pt", "Pt", "Pt", "Pt", "Si", "Si", "Si", "Si"], "cartesian_positions_angstrom": [[-2.069, 3.206, -18.425], [-5.361, 0.041, -18.277], [-8.549, 3.16, -18.271], [-11.829, 0.095, -18.364], [-12.701, 3.904, -17.825], [-6.233, 3.888, -17.524], [-10.088, 4.833, -17.317], [-3.559, 4.829, -17.25], [-4.38, 2.556, -16.929], [-10.925, 2.573, -16.964], [-1.15, 5.576, -17.013], [-7.717, 5.595, -16.654], [-1.922, 1.725, -16.492], [-8.41, 1.81, -16.155], [-12.516, 0.869, -15.975], [-5.85, 0.857, -15.637], [-3.515, 0.289, -15.529], [-10.178, 0.33, -15.468], [-0.23, 3.07, -15.466], [-6.678, 3.151, -15.108], [-10.836, 2.68, -14.362], [-2.408, 2.708, -14.197], [-8.819, 4.57, -14.09], [-12.342, 5.146, -14.121], [-4.457, 4.466, -14.063], [-6.543, 1.705, -12.369], [-4.515, 6.117, -11.954], [-8.626, 0.091, -11.958], [-2.244, 1.412, -11.918], [-10.835, 1.636, -11.887], [-13.012, 0.129, -11.794], [-6.542, 3.028, -9.965], [-2.216, 3.079, -9.822], [-8.645, 4.669, -9.795], [-4.403, 4.603, -9.771], [0.0, 4.587, -9.773], [-10.832, 3.168, -9.736], [-6.53, 1.58, -7.683], [-2.192, 1.546, -7.631], [-4.384, 6.158, -7.615], [-0.009, 6.169, -7.618], [-10.879, 1.538, -7.626], [-8.675, 6.174, -7.606], [-8.716, 4.62, -5.448], [-10.896, 3.076, -5.448], [-4.358, 4.62, -5.448], [-6.537, 3.076, -5.448], [0.0, 4.62, -5.448], [-2.179, 3.076, -5.448], [-8.716, 0.0, -3.269], [-10.896, 1.532, -3.269], [-4.358, 0.0, -3.269], [-6.537, 1.532, -3.269], [0.0, 0.0, -3.269], [-2.179, 1.532, -3.269], [-8.716, 4.62, -1.09], [-10.896, 3.076, -1.09], [-4.358, 4.62, -1.09], [-6.537, 3.076, -1.09], [0.0, 4.62, -1.09], [-2.179, 3.076, -1.09], [-8.716, 0.0, 1.09], [-10.896, 1.532, 1.09], [-4.358, 0.0, 1.09], [-6.537, 1.532, 1.09], [0.0, 0.0, 1.09], [-2.179, 1.532, 1.09], [-8.716, 4.62, 3.269], [-10.896, 3.076, 3.269], [-4.358, 4.62, 3.269], [-6.537, 3.076, 3.269], [0.0, 4.62, 3.269], [-2.179, 3.076, 3.269], [-8.716, 0.0, 5.448], [-10.896, 1.532, 5.448], [-4.358, 0.0, 5.448], [-6.537, 1.532, 5.448], [0.0, 0.0, 5.448], [-2.179, 1.532, 5.448], [-4.334, 4.505, 7.476], [-6.577, 3.114, 7.59], [-0.011, 4.596, 7.634], [-8.761, 4.627, 7.664], [-2.146, 3.01, 7.67], [-10.923, 3.05, 7.683], [-4.33, 6.136, 9.481], [-6.469, 1.548, 9.714], [-13.052, 0.004, 9.784], [-8.698, 0.102, 9.78], [-2.204, 1.507, 9.885], [-10.906, 1.583, 9.968], [-4.58, 4.769, 11.713], [-12.871, 4.755, 12.162], [-5.876, 2.338, 12.207], [-8.356, 5.178, 12.297], [-11.97, 2.226, 12.288], [-2.951, 2.443, 12.358], [-2.315, 4.988, 13.055], [-10.24, 3.521, 13.195], [-4.386, 0.617, 13.452], [-10.855, 6.004, 13.67], [-7.698, 2.966, 13.782], [-1.043, 2.822, 13.951], [-8.473, 0.726, 14.294], [-1.986, 0.711, 14.406], [-12.312, 1.499, 14.638], [-5.969, 1.67, 14.785], [-6.632, 5.513, 15.363], [-0.148, 5.421, 15.367], [-9.988, 2.312, 15.37], [-3.449, 2.512, 15.356], [-4.266, 4.823, 15.457], [-10.849, 4.67, 15.705], [-8.183, 3.783, 16.182], [-1.677, 3.767, 16.285], [-12.346, 2.978, 16.705], [-9.1, 6.045, 16.747], [-5.786, 3.105, 16.748], [-2.575, 6.145, 16.747], [-0.082, 0.665, 17.31], [-6.63, 0.736, 17.313], [-4.027, 1.665, 17.681], [-10.584, 1.604, 17.753], [-1.53, 2.349, 18.32], [-8.151, 2.36, 18.223], [-11.387, 5.431, 18.34], [-4.906, 5.481, 18.287], [-2.46, 4.705, 18.754], [-9.006, 4.682, 18.809], [-12.871, 3.753, 19.261], [-6.403, 3.785, 19.207], [-3.952, 3.042, 19.71], [-10.484, 2.994, 19.768], [-0.689, 6.085, 19.768], [-7.292, 6.109, 19.795], [-11.328, 0.674, 20.368], [-4.818, 0.719, 20.265], [-2.188, 1.626, 20.71], [-8.765, 1.594, 20.808], [-12.799, 2.361, 21.319], [-6.339, 2.38, 21.216], [-9.598, 5.404, 21.362], [-3.055, 5.445, 21.222], [-0.593, 4.695, 21.787], [-7.228, 4.689, 21.85], [-11.07, 3.734, 22.398], [-4.556, 3.776, 22.145]]}, "structure_relaxed_in_r2scan": {"lattice_angstrom": [[0.0, 6.152, 0.0], [-13.075, 0.0, 0.0], [-3.27, 2.991, 41.054]], "species": ["Pt", "Pt", "Pt", "Pt", "Si", "Si", "Si", "Si", "Pt", "Pt", "Pt", "Pt", "Si", "Si", "Si", "Al", "Pt", "Pt", "Pt", "Pt", "Al", "Al", "Sb", "Sb", "Sb", "Sb", "Ga", "Ga", "Sb", "Sb", "Ga", "Al", "Al", "Sb", "Sb", "Sb", "Al", "Sb", "Sb", "Ga", "Ga", "Sb", "Ga", "Sb", "Al", "Sb", "Al", "Sb", "Al", "Ga", "Sb", "Ga", "Sb", "Ga", "Sb", "Sb", "Al", "Sb", "Al", "Sb", "Al", "Ga", "Sb", "Ga", "Sb", "Ga", "Sb", "Sb", "Al", "Sb", "Al", "Sb", "Al", "Ga", "Sb", "Ga", "Sb", "Ga", "Sb", "Sb", "Al", "Sb", "Sb", "Al", "Al", "Ga", "Sb", "Ga", "Ga", "Sb", "Sb", "Sb", "Sb", "Al", "Sb", "Pt", "Al", "Pt", "Al", "Pt", "Pt", "Pt", "Pt", "Si", "Si", "Si", "Si", "Pt", "Pt", "Pt", "Pt", "Si", "Si", "Si", "Si", "Pt", "Pt", "Pt", "Pt", "Si", "Si", "Si", "Si", "Pt", "Pt", "Pt", "Pt", "Si", "Si", "Si", "Si", "Pt", "Pt", "Pt", "Pt", "Si", "Si", "Si", "Si", "Pt", "Pt", "Pt", "Pt", "Si", "Si", "Si", "Si"], "cartesian_positions_angstrom": [[-2.06, 3.141, -18.364], [-5.377, -0.004, -18.26], [-8.558, 3.099, -18.247], [-11.812, 0.086, -18.332], [-12.702, 3.872, -17.853], [-6.265, 3.842, -17.498], [-10.076, 4.808, -17.34], [-3.57, 4.767, -17.266], [-4.412, 2.523, -16.919], [-10.93, 2.584, -16.944], [-1.131, 5.556, -17.013], [-7.712, 5.578, -16.624], [-1.942, 1.698, -16.437], [-8.393, 1.809, -16.125], [-12.521, 0.864, -15.985], [-5.84, 0.82, -15.638], [-3.512, 0.211, -15.574], [-10.188, 0.295, -15.525], [-0.23, 3.043, -15.459], [-6.635, 3.098, -15.042], [-10.805, 2.729, -14.382], [-2.377, 2.748, -14.163], [-8.775, 4.587, -14.103], [-12.392, 5.159, -14.134], [-4.436, 4.458, -14.018], [-6.549, 1.71, -12.354], [-4.516, 6.111, -11.943], [-8.642, 0.098, -11.972], [-2.255, 1.419, -11.901], [-10.837, 1.633, -11.918], [-13.017, 0.14, -11.79], [-6.542, 3.05, -9.952], [-2.221, 3.086, -9.81], [-8.651, 4.686, -9.807], [-4.406, 4.627, -9.748], [-0.001, 4.596, -9.772], [-10.834, 3.165, -9.758], [-6.536, 1.57, -7.683], [-2.19, 1.54, -7.625], [-4.38, 6.166, -7.599], [-0.003, 6.171, -7.62], [-10.877, 1.538, -7.63], [-8.682, 6.173, -7.608], [-8.716, 4.62, -5.448], [-10.896, 3.076, -5.448], [-4.358, 4.62, -5.448], [-6.537, 3.076, -5.448], [0.0, 4.62, -5.448], [-2.179, 3.076, -5.448], [-8.716, 0.0, -3.269], [-10.896, 1.532, -3.269], [-4.358, 0.0, -3.269], [-6.537, 1.532, -3.269], [0.0, 0.0, -3.269], [-2.179, 1.532, -3.269], [-8.716, 4.62, -1.09], [-10.896, 3.076, -1.09], [-4.358, 4.62, -1.09], [-6.537, 3.076, -1.09], [0.0, 4.62, -1.09], [-2.179, 3.076, -1.09], [-8.716, 0.0, 1.09], [-10.896, 1.532, 1.09], [-4.358, 0.0, 1.09], [-6.537, 1.532, 1.09], [0.0, 0.0, 1.09], [-2.179, 1.532, 1.09], [-8.716, 4.62, 3.269], [-10.896, 3.076, 3.269], [-4.358, 4.62, 3.269], [-6.537, 3.076, 3.269], [0.0, 4.62, 3.269], [-2.179, 3.076, 3.269], [-8.716, 0.0, 5.448], [-10.896, 1.532, 5.448], [-4.358, 0.0, 5.448], [-6.537, 1.532, 5.448], [0.0, 0.0, 5.448], [-2.179, 1.532, 5.448], [-4.347, 4.523, 7.488], [-6.58, 3.105, 7.603], [-0.017, 4.596, 7.627], [-8.761, 4.631, 7.662], [-2.162, 3.012, 7.677], [-10.92, 3.046, 7.689], [-4.351, 6.14, 9.5], [-6.496, 1.536, 9.735], [-13.096, -0.003, 9.787], [-8.725, 0.095, 9.787], [-2.228, 1.503, 9.896], [-10.935, 1.574, 9.967], [-4.608, 4.74, 11.718], [-12.837, 4.706, 12.123], [-5.89, 2.349, 12.221], [-8.366, 5.192, 12.323], [-11.931, 2.198, 12.315], [-2.923, 2.476, 12.38], [-2.254, 5.033, 12.898], [-10.256, 3.548, 13.266], [-4.374, 0.602, 13.45], [-10.85, 6.0, 13.675], [-7.707, 2.956, 13.815], [-1.028, 2.85, 13.981], [-8.539, 0.732, 14.302], [-1.983, 0.705, 14.352], [-12.314, 1.506, 14.656], [-5.987, 1.637, 14.741], [-6.667, 5.517, 15.341], [-0.151, 5.438, 15.361], [-9.973, 2.343, 15.422], [-3.469, 2.536, 15.316], [-4.317, 4.817, 15.501], [-10.87, 4.708, 15.747], [-8.219, 3.804, 16.237], [-1.687, 3.781, 16.243], [-12.339, 3.0, 16.726], [-9.085, 6.083, 16.789], [-5.844, 3.09, 16.663], [-2.609, 6.148, 16.696], [-0.096, 0.665, 17.297], [-6.653, 0.728, 17.301], [-4.036, 1.71, 17.626], [-10.599, 1.615, 17.771], [-1.555, 2.368, 18.261], [-8.111, 2.371, 18.266], [-11.395, 5.423, 18.322], [-4.93, 5.486, 18.231], [-2.456, 4.738, 18.715], [-8.995, 4.715, 18.837], [-12.872, 3.745, 19.222], [-6.354, 3.774, 19.206], [-3.928, 3.075, 19.669], [-10.449, 3.008, 19.76], [-0.694, 6.121, 19.717], [-7.253, 6.109, 19.82], [-11.301, 0.668, 20.336], [-4.779, 0.721, 20.218], [-2.145, 1.679, 20.683], [-8.722, 1.618, 20.803], [-12.754, 2.348, 21.286], [-6.267, 2.361, 21.22], [-9.57, 5.412, 21.324], [-3.023, 5.468, 21.179], [-0.547, 4.746, 21.745], [-7.169, 4.701, 21.853], [-11.017, 3.729, 22.349], [-4.482, 3.783, 22.096]]}}, {"contact_face": "(001)", "contact_strains_percent": [4.3, -5.0], "area_angstrom2": 80.4, "formula": "Al23Ga18Pt49Sb39Si40", "electron_barrier_eV": 0.59, "hole_barrier_eV": 0.26, "interface_energy_J_per_m2": 0.17, "k_mesh": [4, 4, 1], "largest_force_eV_per_angstrom": 0.065, "relaxation_settled": true, "thickest_mixed_layer_angstrom": 2.8, "contact_atoms": 89, "contact_atoms_over_3.6_angstrom_from_the_semiconductors": 60, "structure_from_the_learned_potential": {"lattice_angstrom": [[4.358, 6.152, 0.0], [-8.716, 6.152, 0.0], [-4.506, 2.364, 45.062]], "species": ["Pt", "Pt", "Pt", "Pt", "Si", "Si", "Si", "Si", "Si", "Si", "Si", "Si", "Pt", "Pt", "Pt", "Pt", "Pt", "Pt", "Pt", "Pt", "Al", "Al", "Al", "Sb", "Al", "Sb", "Sb", "Sb", "Pt", "Sb", "Ga", "Sb", "Ga", "Ga", "Al", "Sb", "Al", "Sb", "Al", "Sb", "Sb", "Sb", "Ga", "Ga", "Ga", "Sb", "Sb", "Al", "Sb", "Al", "Sb", "Al", "Ga", "Sb", "Ga", "Sb", "Ga", "Sb", "Sb", "Al", "Sb", "Al", "Sb", "Al", "Ga", "Sb", "Ga", "Sb", "Ga", "Sb", "Sb", "Al", "Sb", "Al", "Sb", "Al", "Ga", "Sb", "Ga", "Sb", "Ga", "Sb", "Sb", "Al", "Al", "Sb", "Sb", "Al", "Sb", "Ga", "Ga", "Ga", "Sb", "Sb", "Sb", "Sb", "Al", "Sb", "Al", "Al", "Al", "Pt", "Pt", "Pt", "Pt", "Pt", "Pt", "Pt", "Pt", "Si", "Si", "Si", "Si", "Si", "Si", "Si", "Si", "Pt", "Pt", "Pt", "Pt", "Pt", "Pt", "Pt", "Pt", "Si", "Si", "Si", "Si", "Si", "Si", "Si", "Si", "Pt", "Pt", "Pt", "Pt", "Pt", "Pt", "Pt", "Pt", "Si", "Si", "Si", "Si", "Si", "Si", "Si", "Si", "Pt", "Pt", "Pt", "Pt", "Pt", "Pt", "Pt", "Pt", "Si", "Si", "Si", "Si", "Si", "Si", "Si", "Si", "Pt", "Pt", "Pt", "Pt"], "cartesian_positions_angstrom": [[-2.351, 2.98, -18.817], [-0.166, 6.052, -18.81], [-4.531, 9.12, -18.777], [-6.693, 6.082, -18.757], [2.195, 6.55, -18.083], [-0.038, 3.507, -18.073], [-4.357, 6.608, -18.064], [-2.147, 9.575, -18.05], [-5.974, 10.015, -17.043], [-1.487, 6.921, -16.97], [-8.068, 6.934, -16.951], [-3.653, 3.786, -16.899], [-3.487, 10.616, -16.355], [0.892, 7.55, -16.328], [-1.356, 4.473, -16.263], [-5.648, 7.664, -16.149], [-3.511, 6.037, -15.904], [3.052, 5.984, -15.896], [-1.312, 9.039, -15.845], [0.764, 2.898, -15.842], [-5.902, 5.404, -15.122], [-1.544, 2.233, -14.846], [-3.479, 8.308, -14.645], [0.698, 5.357, -14.573], [-6.359, 8.756, -13.98], [-4.573, 10.811, -13.793], [-2.549, 5.233, -13.52], [-0.873, 9.856, -13.192], [-2.245, 7.767, -12.366], [-2.067, 1.737, -12.116], [-0.082, 6.528, -11.982], [-6.586, 7.575, -11.68], [4.242, 6.197, -11.61], [-4.148, 6.565, -11.401], [-2.198, 8.992, -10.19], [0.009, 4.771, -9.875], [-2.13, 3.186, -9.858], [-4.412, 4.544, -9.703], [2.12, 3.169, -9.699], [-4.306, 10.642, -9.658], [-2.18, 7.745, -7.717], [-2.154, 1.576, -7.685], [-0.012, 6.202, -7.626], [-4.336, 6.165, -7.594], [-4.354, 12.312, -7.588], [-6.544, 7.689, -7.595], [-4.358, 4.62, -5.448], [-2.179, 9.228, -5.448], [-4.358, 10.772, -5.448], [2.179, 3.076, -5.448], [0.0, 4.62, -5.448], [-2.179, 3.076, -5.448], [-4.358, 6.152, -3.269], [-2.179, 7.684, -3.269], [4.358, 6.152, -3.269], [-6.537, 7.684, -3.269], [0.0, 6.152, -3.269], [2.179, 7.684, -3.269], [-4.358, 4.62, -1.09], [-2.179, 9.228, -1.09], [-4.358, 10.772, -1.09], [2.179, 3.076, -1.09], [0.0, 4.62, -1.09], [-2.179, 3.076, -1.09], [-4.358, 6.152, 1.09], [-2.179, 7.684, 1.09], [4.358, 6.152, 1.09], [-6.537, 7.684, 1.09], [0.0, 6.152, 1.09], [2.179, 7.684, 1.09], [-4.358, 4.62, 3.269], [-2.179, 9.228, 3.269], [-4.358, 10.772, 3.269], [2.179, 3.076, 3.269], [0.0, 4.62, 3.269], [-2.179, 3.076, 3.269], [-4.358, 6.152, 5.448], [-2.179, 7.684, 5.448], [4.358, 6.152, 5.448], [-6.537, 7.684, 5.448], [0.0, 6.152, 5.448], [2.179, 7.684, 5.448], [-4.41, 10.662, 7.555], [-2.153, 9.292, 7.558], [-2.151, 3.126, 7.571], [-4.324, 4.641, 7.606], [0.015, 4.651, 7.671], [-6.59, 9.128, 7.744], [-2.12, 1.524, 9.683], [-4.395, 12.166, 9.697], [-0.049, 6.372, 9.748], [-4.283, 6.177, 9.764], [-2.24, 7.923, 9.811], [-6.565, 7.522, 9.992], [0.193, 4.558, 11.741], [-3.31, 4.913, 11.914], [-1.625, 2.59, 12.046], [-4.703, 10.867, 12.126], [-2.604, 9.04, 12.305], [-6.716, 7.586, 12.741], [-0.17, 7.377, 13.022], [-4.888, 3.65, 13.658], [-0.354, 0.834, 13.658], [-2.581, 6.802, 13.711], [1.885, 3.844, 13.702], [-6.951, 5.342, 13.939], [-4.678, 8.425, 14.046], [-2.603, 2.178, 14.276], [-0.328, 5.302, 14.335], [-4.726, 6.018, 14.585], [2.06, 5.987, 14.87], [-0.052, 2.854, 14.869], [-2.287, 8.863, 14.999], [-8.247, 6.184, 15.836], [-6.049, 9.286, 15.88], [-4.04, 3.156, 15.918], [-1.848, 6.216, 15.946], [-3.646, 9.969, 16.633], [-5.821, 6.872, 16.646], [-1.43, 3.826, 16.66], [0.731, 6.914, 16.702], [2.806, 5.211, 17.202], [-1.592, 8.24, 17.309], [0.64, 2.12, 17.169], [-3.754, 5.17, 17.217], [-1.733, 1.664, 17.902], [-6.112, 4.715, 17.904], [0.445, 4.732, 17.91], [-3.955, 7.761, 17.913], [-4.432, 10.52, 18.953], [-0.054, 7.414, 18.992], [-6.629, 7.442, 18.963], [-2.272, 4.348, 18.948], [-0.456, 0.563, 19.642], [-4.844, 3.599, 19.662], [1.72, 3.633, 19.65], [-2.657, 6.678, 19.658], [-6.823, 5.424, 20.242], [-2.464, 2.343, 20.261], [-4.644, 8.498, 20.235], [-0.286, 5.408, 20.27], [2.058, 5.845, 20.934], [-2.312, 8.889, 20.939], [-0.118, 2.758, 20.94], [-4.481, 5.802, 20.937], [-8.332, 6.226, 21.966], [-3.98, 3.141, 21.976], [-6.148, 9.296, 21.966], [-1.804, 6.212, 21.973], [0.81, 6.978, 22.702], [-3.565, 10.039, 22.67], [-1.375, 3.89, 22.694], [-5.744, 6.956, 22.663], [2.788, 5.163, 23.238], [-1.581, 8.221, 23.252], [0.614, 2.084, 23.253], [-3.753, 5.152, 23.256], [-1.71, 1.676, 23.983], [-6.086, 4.744, 23.944], [0.454, 4.766, 23.963], [-3.915, 7.825, 23.942], [-4.47, 10.493, 25.004], [-0.102, 7.409, 25.02], [-6.639, 7.409, 25.005], [-2.282, 4.321, 25.012], [-0.447, 0.558, 25.732], [-4.805, 3.624, 25.679], [1.745, 3.637, 25.673], [-2.634, 6.687, 25.679]]}, "structure_relaxed_in_r2scan": {"lattice_angstrom": [[4.358, 6.152, 0.0], [-8.716, 6.152, 0.0], [-4.433, 2.392, 44.932]], "species": ["Pt", "Pt", "Pt", "Pt", "Si", "Si", "Si", "Si", "Si", "Si", "Si", "Si", "Pt", "Pt", "Pt", "Pt", "Pt", "Pt", "Pt", "Pt", "Al", "Al", "Al", "Sb", "Al", "Sb", "Sb", "Sb", "Pt", "Sb", "Ga", "Sb", "Ga", "Ga", "Al", "Sb", "Al", "Sb", "Al", "Sb", "Sb", "Sb", "Ga", "Ga", "Ga", "Sb", "Sb", "Al", "Sb", "Al", "Sb", "Al", "Ga", "Sb", "Ga", "Sb", "Ga", "Sb", "Sb", "Al", "Sb", "Al", "Sb", "Al", "Ga", "Sb", "Ga", "Sb", "Ga", "Sb", "Sb", "Al", "Sb", "Al", "Sb", "Al", "Ga", "Sb", "Ga", "Sb", "Ga", "Sb", "Sb", "Al", "Al", "Sb", "Sb", "Al", "Sb", "Ga", "Ga", "Ga", "Sb", "Sb", "Sb", "Sb", "Al", "Sb", "Al", "Al", "Al", "Pt", "Pt", "Pt", "Pt", "Pt", "Pt", "Pt", "Pt", "Si", "Si", "Si", "Si", "Si", "Si", "Si", "Si", "Pt", "Pt", "Pt", "Pt", "Pt", "Pt", "Pt", "Pt", "Si", "Si", "Si", "Si", "Si", "Si", "Si", "Si", "Pt", "Pt", "Pt", "Pt", "Pt", "Pt", "Pt", "Pt", "Si", "Si", "Si", "Si", "Si", "Si", "Si", "Si", "Pt", "Pt", "Pt", "Pt", "Pt", "Pt", "Pt", "Pt", "Si", "Si", "Si", "Si", "Si", "Si", "Si", "Si", "Pt", "Pt", "Pt", "Pt"], "cartesian_positions_angstrom": [[-2.457, 2.959, -18.739], [-0.261, 6.028, -18.736], [-4.607, 9.106, -18.69], [-6.78, 6.081, -18.665], [2.119, 6.47, -18.063], [-0.073, 3.406, -18.063], [-4.378, 6.508, -17.997], [-2.2, 9.498, -17.997], [-6.087, 10.022, -17.023], [-1.572, 6.912, -16.901], [-8.144, 6.919, -16.89], [-3.662, 3.74, -16.762], [-3.534, 10.59, -16.321], [0.831, 7.51, -16.317], [-1.363, 4.466, -16.327], [-5.652, 7.678, -16.191], [-3.544, 5.982, -15.809], [2.992, 5.96, -15.865], [-1.359, 9.027, -15.8], [0.71, 2.859, -15.808], [-5.97, 5.447, -15.156], [-1.609, 2.224, -14.869], [-3.536, 8.28, -14.678], [0.624, 5.322, -14.537], [-6.409, 8.737, -13.986], [-4.658, 10.786, -13.778], [-2.551, 5.202, -13.423], [-0.986, 10.019, -13.153], [-2.263, 7.828, -12.385], [-2.042, 1.733, -12.142], [-0.093, 6.618, -11.932], [-6.537, 7.562, -11.677], [4.292, 6.197, -11.625], [-4.123, 6.534, -11.366], [-2.158, 9.036, -10.183], [0.027, 4.779, -9.894], [-2.096, 3.167, -9.843], [-4.368, 4.546, -9.635], [2.13, 3.169, -9.704], [-4.292, 10.651, -9.668], [-2.152, 7.73, -7.731], [-2.138, 1.552, -7.673], [0.012, 6.18, -7.633], [-4.324, 6.187, -7.562], [-4.332, 12.305, -7.587], [-6.532, 7.689, -7.596], [-4.358, 4.62, -5.448], [-2.179, 9.228, -5.448], [-4.358, 10.772, -5.448], [2.179, 3.076, -5.448], [0.0, 4.62, -5.448], [-2.179, 3.076, -5.448], [-4.358, 6.152, -3.269], [-2.179, 7.684, -3.269], [4.358, 6.152, -3.269], [-6.537, 7.684, -3.269], [0.0, 6.152, -3.269], [2.179, 7.684, -3.269], [-4.358, 4.62, -1.09], [-2.179, 9.228, -1.09], [-4.358, 10.772, -1.09], [2.179, 3.076, -1.09], [0.0, 4.62, -1.09], [-2.179, 3.076, -1.09], [-4.358, 6.152, 1.09], [-2.179, 7.684, 1.09], [4.358, 6.152, 1.09], [-6.537, 7.684, 1.09], [0.0, 6.152, 1.09], [2.179, 7.684, 1.09], [-4.358, 4.62, 3.269], [-2.179, 9.228, 3.269], [-4.358, 10.772, 3.269], [2.179, 3.076, 3.269], [0.0, 4.62, 3.269], [-2.179, 3.076, 3.269], [-4.358, 6.152, 5.448], [-2.179, 7.684, 5.448], [4.358, 6.152, 5.448], [-6.537, 7.684, 5.448], [0.0, 6.152, 5.448], [2.179, 7.684, 5.448], [-4.403, 10.684, 7.569], [-2.158, 9.283, 7.558], [-2.156, 3.111, 7.591], [-4.328, 4.635, 7.583], [0.016, 4.65, 7.667], [-6.579, 9.131, 7.752], [-2.139, 1.527, 9.716], [-4.396, 12.186, 9.723], [-0.062, 6.348, 9.754], [-4.316, 6.164, 9.726], [-2.26, 7.884, 9.785], [-6.565, 7.534, 10.015], [0.21, 4.579, 11.796], [-3.368, 4.874, 11.836], [-1.615, 2.623, 12.068], [-4.618, 10.905, 12.175], [-2.583, 8.976, 12.271], [-6.721, 7.63, 12.778], [-0.113, 7.43, 13.085], [-4.908, 3.682, 13.675], [-0.35, 0.893, 13.644], [-2.551, 6.786, 13.694], [1.94, 3.905, 13.704], [-6.946, 5.426, 14.096], [-4.665, 8.428, 14.111], [-2.566, 2.276, 14.324], [-0.277, 5.361, 14.37], [-4.679, 6.027, 14.529], [2.12, 6.04, 14.892], [-0.024, 2.904, 14.843], [-2.308, 8.865, 14.99], [-8.366, 6.203, 15.871], [-6.059, 9.306, 15.9], [-4.09, 3.167, 15.928], [-1.894, 6.192, 15.932], [-3.64, 9.973, 16.623], [-5.786, 6.849, 16.576], [-1.379, 3.83, 16.638], [0.751, 6.929, 16.685], [2.8, 5.176, 17.302], [-1.615, 8.185, 17.334], [0.656, 2.085, 17.217], [-3.738, 5.116, 17.3], [-1.74, 1.694, 17.88], [-6.12, 4.737, 17.863], [0.43, 4.772, 17.9], [-3.981, 7.766, 17.871], [-4.369, 10.513, 18.937], [-0.012, 7.424, 18.966], [-6.563, 7.436, 18.906], [-2.193, 4.347, 18.935], [-0.483, 0.564, 19.609], [-4.891, 3.585, 19.628], [1.692, 3.631, 19.612], [-2.693, 6.671, 19.626], [-6.831, 5.457, 20.226], [-2.463, 2.375, 20.265], [-4.658, 8.52, 20.227], [-0.285, 5.441, 20.275], [2.078, 5.794, 20.904], [-2.306, 8.818, 20.912], [-0.1, 2.709, 20.906], [-4.479, 5.74, 20.898], [-8.369, 6.223, 21.935], [-4.033, 3.133, 21.938], [-6.194, 9.294, 21.931], [-1.851, 6.209, 21.94], [0.84, 6.981, 22.621], [-3.542, 10.036, 22.585], [-1.342, 3.894, 22.621], [-5.724, 6.956, 22.58], [2.801, 5.138, 23.219], [-1.574, 8.189, 23.232], [0.624, 2.061, 23.229], [-3.747, 5.121, 23.22], [-1.729, 1.723, 23.931], [-6.115, 4.797, 23.886], [0.44, 4.817, 23.916], [-3.946, 7.882, 23.885], [-4.443, 10.482, 24.961], [-0.056, 7.398, 24.966], [-6.617, 7.394, 24.957], [-2.241, 4.313, 24.952], [-0.494, 0.561, 25.613], [-4.847, 3.619, 25.552], [1.712, 3.63, 25.559], [-2.667, 6.678, 25.535]]}}], "notes_on_the_results": {"notes": ["at electron barriers under 0.15 eV the Fermi level is inside r²SCAN's own conduction band, whose electrons may hold the barrier up", "in 1 of its 3 cells the two crystals have mixed, so the interface isn't abrupt: the barrier there is that of the mixed layer found, and not of the contact's own crystal and face, and the interface energy includes the heat of that reaction, as far as this thin cell and short search let it go", "the search could add or remove atoms at the chemical potentials given, as if from a reservoir, and the interface energy includes what that gained; had the two crystals been their only source, with pure elements left over or the alloy's proportions shifted, the same cells would give 0.77 J/m², or less if those elements reacted in turn"]}, "run_times": ["structure search with the learned potential PET-MAD, 4 runs (147 to 218 atoms): 518 to 1,052 s each on 16 vCPUs (AMD EPYC, Intel Xeon).", "r²SCAN relaxation in our DFT code (218 atoms): 293 s on 60 vCPUs (AMD EPYC).", "r²SCAN single point in our DFT code (218 atoms): 550 s on 60 vCPUs (Intel Xeon).", "r²SCAN relaxation in our DFT code, 2 runs (147 to 169 atoms): 257 to 397 s each on 16 vCPUs (AMD EPYC, Intel Xeon).", "r²SCAN single point in our DFT code (147 atoms): 177 s on 16 vCPUs (AMD EPYC).", "r²SCAN single point in our DFT code (169 atoms): 187 s on 60 vCPUs (Intel Xeon)."]}